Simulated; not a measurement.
{"formula": "LiUSiO5", "space_group": "C2/c", "property": "orbital make-up of the electronic states", "method": {"name": "r²SCAN+U (U = 1 eV on uranium), with Löwdin's projections of the states", "program": "dft", "known_error": "We haven't tested it with a U on an f shell, and without a U another choice of orbitals often changes a share by 10 to 60% of itself, and typically moves a centre by 0.1 eV, or by 0.3 for an early metal's d and 0.7 for a metal's p."}, "notes": ["The DFT code projects the states on free atoms' orbitals, made orthogonal by Löwdin's method, and our own script averages over energy, so counts and shares are approximate.", "A shell's centre is the mean energy of the middle 80% of its filled states, over all its element's atoms, and its marks are the means around their 10% and 90% points. Its count includes its share of the bonds, so a formally empty shell has one too.", "What a shell has below the lowest energy that is counted, as in the 2s bands of N, O and F, is left out, so its count can be short.", "Energies are from the valence-band top, and states are counted down to −12 eV. A shell may have gaps between its marks, so its centre is a mean and needn't be a level. Weight in a distant band can pull a mark far out, and the centre too.", "The U lowers the filled states of the shell that it acts on and raises the empty ones, so these figures depend on its size.", "In reality the 5f states of U are much changed by spin–orbit coupling and by correlation, which are left out, so their figures are only a rough guide.", "The shares of the highest filled and the lowest empty state are means over any states that are degenerate with them. Those within 0.3 eV can differ, since a flatter band nearby can outweigh that state.", "The rest of the states lies in shells that aren't named, such as most elements' outer s, or in no orbital, as between the atoms. Most metals' empty p shells aren't projected on, so their neighbours' counts and shares take in part of that weight.", "The d shell of U is wide enough to take in part of the neighbours' states, so its weight in the filled states can be too high.", "The remaining notes are on the crystal's structure and ground state.", "The ground state's moments on uranium are the spins alone, without the orbital moments that spin–orbit coupling brings. The real moments on uranium, and their order, may be quite different, or they may vanish.", "In our tests on UO₂, CeO₂ and CeF₃, the gap in r²SCAN+U was about 1 to 3 eV too narrow (against the measured gaps in Chen and Kaltsoyannis, J. Phys. Chem. C 126, 11426, 2022; Lukens et al., Chemical Science, 2023; and Itoh et al., Journal of Luminescence, 2009).", "With spin–orbit coupling a gap in r²SCAN+U is usually too narrow, so it needn't be nearer the real one than the gap without.", "r²SCAN+U can choose the wrong magnetic order, or give one to a crystal that really has none."], "caution": "The crystal's structure or ground state is in some doubt; see the notes after the results.", "structure": {"cell": {"a": 7.905, "b": 8.236, "c": 7.916, "beta": 119.57}, "sites": [["Li", "4e", 0, 0.3262, 0.25], ["U", "4a", 0, 0, 0], ["Si", "4e", 0, 0.6378, 0.25], ["O", "4e", 0, 0.0934, 0.25], ["O", "8f", 0.0102, 0.2483, 0.587], ["O", "8f", 0.1833, 0.4884, 0.8475]], "relaxed_in": "r²SCAN+U (U = 1 eV on uranium)", "starting_structure": "a calculated one from the Alexandria database"}, "values": {"filled_shells": {"U 6d": {"electrons_per_atom": 1.6, "centre_eV": -4.02, "lower_mark_eV": -6.1, "upper_mark_eV": -2.5}, "U 5f": {"electrons_per_atom": 2.5, "centre_eV": -1.56, "lower_mark_eV": -4.0, "upper_mark_eV": 0.0}, "Si 3p": {"electrons_per_atom": 0.8, "centre_eV": -4.62, "lower_mark_eV": -5.6, "upper_mark_eV": -2.8}, "O 2p": {"electrons_per_atom": 4.9, "centre_eV": -3.05, "lower_mark_eV": -5.4, "upper_mark_eV": -1.5}}, "shares_within_0.3_eV_of_the_valence_band_top_percent": {"U 5f": 99}, "shares_within_0.3_eV_of_the_conduction_band_bottom_percent": {"U 5f": 91, "O 2p": 5, "U 6d": 1, "the rest": 3}, "shares_of_the_highest_filled_state_percent": {"U 5f": 99}, "shares_of_the_lowest_empty_state_percent": {"U 5f": 92, "O 2p": 4, "the rest": 4}}, "ground_state": {"method": "r²SCAN+U", "program": "dft", "energy_above_hull_meV_per_atom": 17, "magnetic_order": "antiferromagnetic"}, "notes_on_the_results": {"notes": ["The remaining notes are on the crystal's structure and ground state.", "The electrons with a U may settle in several states, and this is the lowest that a search found in this cell."]}, "run_times": {"this_property": ["r²SCAN+U single point with density of states (16 atoms, 100 k-points, 968-point k-mesh for the density of states, spin-polarised): 2.3 min on 16 vCPUs (Intel Xeon)."]}}